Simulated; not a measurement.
{"formula": "C26H28N4O10", "space_group": "P-1", "property": "band gap", "method": {"name": "HSE06, without phonons or spin–orbit coupling, but for the values that name the coupling", "program": "dft", "known_error": ""}, "notes": ["Coordinates of k are in the reciprocal axes of the conventional cell."], "structure": {"cell": {"a": 4.808, "b": 10.875, "c": 12.665, "alpha": 112.27, "beta": 96.28, "gamma": 93.5}, "sites": [["C", "2i", 0.0242, 0.0439, 0.4718], ["C", "2i", 0.0441, 0.4292, 0.3423], ["C", "2i", 0.0498, 0.5035, 0.2637], ["C", "2i", 0.1174, 0.8766, 0.6844], ["C", "2i", 0.1425, 0.6995, 0.0944], ["C", "2i", 0.1646, 0.9679, 0.6256], ["C", "2i", 0.1792, 0.3, 0.2947], ["C", "2i", 0.1837, 0.8988, 0.051], ["C", "2i", 0.26, 0.1412, 0.5139], ["C", "2i", 0.3164, 0.2305, 0.4538], ["C", "2i", 0.394, 0.0647, 0.6656], ["C", "2i", 0.4416, 0.1516, 0.6101], ["C", "2i", 0.4369, 0.7056, 0.953], ["H", "2i", 0.0659, 0.3411, 0.7576], ["H", "2i", 0.0152, 0.9246, 0.1037], ["H", "2i", 0.0955, 0.2439, 0.2045], ["H", "2i", 0.1738, 0.59, 0.6458], ["H", "2i", 0.1186, 0.9011, 0.9665], ["H", "2i", 0.1564, 0.4951, 0.4266], ["H", "2i", 0.2069, 0.599, 0.0739], ["H", "2i", 0.3694, 0.9715, 0.0931], ["H", "2i", 0.3529, 0.2398, 0.0172], ["H", "2i", 0.3595, 0.7089, 0.87], ["H", "2i", 0.4058, 0.3202, 0.3019], ["H", "2i", 0.3788, 0.7726, 0.3588], ["H", "2i", 0.4516, 0.6023, 0.9422], ["H", "2i", 0.4629, 0.9278, 0.2596], ["O", "2i", -0.0147, 0.7458, 0.1686], ["O", "2i", 0.084, 0.3884, 0.7028], ["O", "2i", 0.1652, 0.467, 0.1775], ["O", "2i", 0.2794, 0.8792, 0.767], ["O", "2i", 0.4787, 0.6858, 0.5158], ["N", "2i", 0.1254, 0.2136, 0.3567], ["N", "2i", 0.2481, 0.765, 0.0354]], "relaxed_in": "r²SCAN+rVV10", "starting_structure": "a measured one from the Crystallography Open Database"}, "values": {"band_gap_eV": 2.61, "gap_type": "direct", "valence_top_at": "zone-boundary point k = (0.5, 0.5, −0.5)", "conduction_bottom_at": "zone-boundary point k = (0.5, 0.5, −0.5)", "least_direct_gap_eV": 2.61, "band_gap_with_spin_orbit_eV": 2.61}, "ground_state": {"method": "r²SCAN+rVV10", "program": "dft", "energy_above_hull_meV_per_atom": 167, "band_gap_eV": 1.98, "magnetic_order": "none"}, "notes_on_the_results": {"notes": ["Spin–orbit coupling doesn't change the gap in r²SCAN on this structure, and so is taken not to change HSE06's."]}, "run_times": {"this_property": ["HSE06 single point with band energies (68 atoms, 20 k-points, bands at 6 k-points): 75 s on 32 vCPUs (Intel Xeon).", "r²SCAN single point, 2 runs (68 atoms): 13 s (20 k-points) and 14 s (72 k-points) on 16 vCPUs.", "r²SCAN single point with band energies, 2 runs (68 atoms, 20 k-points): 10 s (bands at 17 k-points) and 45 s (bands at 80 k-points) on 16 vCPUs.", "r²SCAN+SOC single point with band energies (68 atoms, 20 k-points, with a search for the band edges over many further k-points): 43 s on 16 vCPUs (Intel Xeon).", "Together these used 73 vCPU-minutes.", "Of these, the runs added for a study of the band edges with spin–orbit coupling (methods run: r²SCAN, r²SCAN+SOC) used 33 vCPU-minutes.", "A calculation may also rest on runs that weren't added for it."]}}